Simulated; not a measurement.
{"formula": "Rh2VAl", "space_group": "I4/mmm", "property": "electric field gradients and quadrupole couplings", "method": {"name": "r²SCAN", "program": "dft", "known_error": "In our tests on 74 crystals, none a known magnet or with a U, 83 quadrupole couplings lay typically 10% from the measured ones, but small ones can be far off, and in four salts with nearly degenerate d orbitals Fe's Mössbauer splittings were mostly 1.6 to 3 times too large."}, "notes": ["The gradients are for atoms at rest. Vzz is the tensor's principal value of largest size. A coupling is the size of eQVzz/h, for the isotope's tabulated quadrupole moment Q (Stone, IAEA, INDC(NDS)-0833, 2021).", "The gradients are those of the magnetic state, whose order, uneven filling of the orbitals or slight distortion can give a site a gradient or an asymmetry that the structure's symmetry forbids. Where it makes a site's atoms differ, the largest is given. An NQR line leaves out the hyperfine field of that order, which would split it.", "The remaining notes are on the crystal's structure and ground state.", "r²SCAN can give a metal moments that are too large, or that the real one lacks, and can choose the wrong order."], "caution": "Some of these results are doubtful; see the notes after them.", "structure": {"cell": {"a": 4.031, "c": 6.68}, "sites": [["Rh", "4d", 0, 0.5, 0.25], ["V", "2a", 0, 0, 0], ["Al", "2b", 0, 0, 0.5]], "relaxed_in": "r²SCAN", "starting_structure": "a calculated one from the Alexandria database"}, "values": {"sites": {"Rh": {"Vzz_1e21_V_per_m2": 3.92, "asymmetry": 0.0}, "V": {"Vzz_1e21_V_per_m2": 5.13, "asymmetry": 0.0, "isotope": "51V", "quadrupole_coupling_size_MHz": 6.45, "highest_NQR_line_MHz": 1.38}, "Al": {"Vzz_1e21_V_per_m2": 0.11, "asymmetry": 0.0, "Vzz_axis": "along c", "isotope": "27Al", "quadrupole_coupling_size_MHz": 0.405, "highest_NQR_line_MHz": 0.121}}}, "ground_state": {"method": "r²SCAN", "program": "dft", "energy_above_hull_meV_per_atom": 46, "magnetic_order": "ferromagnetic"}, "notes_on_the_results": {"notes": ["By Löwdin's projections, Al's p orbital along the axis of Vzz holds 0.83 electrons, and the two across it 0.82 each on average. These counts move charge from anions to cations, so they compare only between sites with like neighbours, and to about 0.03 electron. In our tests an imbalance of under 0.2 electron followed the gradient poorly.", "At Rh and V, a coarser mesh of k-points may change the gradient by up to a quarter, or by 0.04 × 10²¹ V/m² where it is small."]}, "run_times": {"this_property": ["r²SCAN single point with electric field gradients, 2 runs (4 atoms, spin-polarised): 34 s (20×20×20 k-mesh) and 92 s (19,200 k-points) on 16 vCPUs (Intel Xeon).", "r²SCAN single point (4 atoms, 4,608 k-points, spin-polarised): 84 s on 4 vCPUs (Intel Xeon).", "Together these used 39 vCPU-minutes."]}}